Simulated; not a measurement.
{"formula": "Na3Tl3AgCl8", "space_group": "C2/m", "property": "altermagnetism and spin splitting", "method": {"name": "r²SCAN+rVV10", "program": "dft", "known_error": "Its classing of a given order agreed with a second analysis for all 137 antiferromagnets in our tests, so it is as sure as the calculated order and structure."}, "notes": ["These values belong to the calculated collinear order, which may well not be the real one, and another order would have others.", "In the calculated order, spins are opposed in all of the Ag–Ag pairs at 7.98 Å and in none at 8.08 Å. The real crystal's pattern can be another.", "The values leave out spin–orbit coupling.", "The remaining notes are on the crystal's structure and ground state.", "Without a U, the gap in r²SCAN+rVV10 of a compound with moments on an open d shell can be several times too narrow.", "r²SCAN+rVV10 can choose the wrong magnetic order, or give one to a crystal that really has none."], "caution": "The crystal's structure or ground state is in some doubt; see the notes after the results.", "structure": {"cell": {"a": 13.766, "b": 8.075, "c": 8.687, "beta": 121.9}, "sites": [["Na", "2a", 0, 0, 0], ["Na", "4e", 0.25, 0.25, 0], ["Tl", "2d", 0, 0.5, 0.5], ["Tl", "4f", 0.25, 0.25, 0.5], ["Ag", "2b", 0, 0.5, 0], ["Cl", "4i", 0.2361, 0, 0.2082], ["Cl", "4i", 0.29, 0, 0.8139], ["Cl", "8j", 0.0134, 0.2555, 0.7943]], "relaxed_in": "r²SCAN+rVV10", "starting_structure": "a calculated one from the Alexandria database"}, "values": {"is_altermagnet": false, "largest_spin_moment_within_a_sphere_μB": 0.39}, "ground_state": {"method": "r²SCAN+rVV10", "program": "dft", "energy_above_hull_meV_per_atom": 82, "magnetic_order": "antiferromagnetic"}, "notes_on_the_results": {"notes": ["It isn't an altermagnet, since a translation takes one spin's atoms to the other's, which makes the two spins' bands the same at every k-point. None of the orders that were searched is one.", "The remaining notes are on the crystal's structure and ground state.", "The ground state's band edges weren't searched for again with spin–orbit coupling, so its gap with that may be too wide."]}}